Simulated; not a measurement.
{"formula": "MnAs", "space_group": "P6_3/mmc", "property": "shifts of the vibrations at Γ with pressure", "method": {"name": "harmonic modes at Γ, from force constants by displacements in r²SCAN, in cells with 2% less and more volume, with the shape and atoms relaxed, in the same magnetic order", "program": "The DFT code, with our own scripts for the modes and their slopes", "known_error": "In our only test on a metal, Sb, the slope was nearly twice the measured one, while in 14 insulators without moments, half of 62 measured slopes, all under 10 cm⁻¹ per GPa, were met within 0.4."}, "notes": ["A Grüneisen parameter is −d ln ν/d ln V, and a slope is that times the frequency over the bulk modulus, both at zero pressure and 0 K.", "In our tests, two codes' Grüneisen parameters differed by up to 0.15 for lines above 170 cm⁻¹, and mostly by up to 0.4 for those from 90 to 150, and none under 90 was compared. For a line near 90 cm⁻¹ that pressure softens fast, they were −5.9 and −4.4.", "In our tests on 20 non-magnetic metals in r²SCAN, 1.5 times the k-points along each axis changed the highest line's Grüneisen parameter by 3% or less in 18, and by 10 and 14% in the other two.", "The k-points can move a metal's low modes far: in our tests a denser mesh raised one by half in one metal, and made a large imaginary one real in another.", "The remaining notes are on the crystal's structure and ground state.", "r²SCAN can give a metal moments that are too large, or that the real one lacks, and can choose the wrong order.", "r²SCAN's large moments on Mn made several metals' volumes over 5% too large in our tests."], "caution": "Some of these results are doubtful; see the notes after them.", "structure": {"cell": {"a": 3.748, "c": 5.707}, "sites": [["Mn", "2a", 0, 0, 0], ["As", "2c", "1/3", "2/3", 0.25]], "relaxed_in": "r²SCAN", "starting_structure": "a measured one from the Crystallography Open Database"}, "values": {"highest_mode_slope_cm-1_per_GPa": 4.6, "highest_mode_gruneisen_parameter": 1.17, "least_gruneisen_parameter_of_modes_from_50_cm-1": 1.17, "modes": [{"frequency_cm-1": 141, "symmetry": "B1g", "allowed_in": "neither Raman nor infrared", "gruneisen_parameter": 2.1, "slope_cm-1_per_GPa": 4.3, "kinetic_energy_and_motion": "As 100%"}, {"frequency_cm-1": 156, "symmetry": "E2g", "allowed_in": "Raman", "gruneisen_parameter": 2.0, "slope_cm-1_per_GPa": 4.6, "kinetic_energy_and_motion": "As 100%"}, {"frequency_cm-1": 160, "symmetry": "E2u", "allowed_in": "neither Raman nor infrared", "gruneisen_parameter": 2.4, "slope_cm-1_per_GPa": 5.6, "kinetic_energy_and_motion": "Mn 100%"}, {"frequency_cm-1": 206, "symmetry": "A2u", "allowed_in": "infrared", "gruneisen_parameter": 1.53, "slope_cm-1_per_GPa": 4.6, "kinetic_energy_and_motion": "Mn 58%, As 42%; stretches Mn–As"}, {"frequency_cm-1": 234, "symmetry": "E1u", "allowed_in": "infrared", "gruneisen_parameter": 1.7, "slope_cm-1_per_GPa": 5.8, "kinetic_energy_and_motion": "Mn 58%, As 42%; stretches Mn–As"}, {"frequency_cm-1": 269, "symmetry": "B2u", "allowed_in": "neither Raman nor infrared", "gruneisen_parameter": 1.17, "slope_cm-1_per_GPa": 4.6, "kinetic_energy_and_motion": "Mn 100%"}], "bulk_modulus_GPa": 68, "percent_change_of_axes_for_1_percent_of_volume": {"a": 0.28, "c": 0.43}}, "measured": ["Measured: bulk modulus 28.8 GPa (single crystal, Reuss value from compliances measured by Dörfler and Bärner)."], "ground_state": {"method": "r²SCAN", "program": "dft", "energy_above_hull_meV_per_atom": 0, "magnetic_order": "ferromagnetic"}, "notes_on_the_results": {"notes": ["If it's really a metal, free electrons largely hide the infrared lines.", "A separate calculation of its harmonic spectrum, by frozen waves, found no imaginary mode at its own wavevectors."]}, "run_times": {"this_property": ["r²SCAN relaxation in a fixed cell, 7 runs (4 atoms, 3,600 k-points, spin-polarised, 1 step): 9 to 12 s each on 16 vCPUs (AMD EPYC), summing to 72 s.", "r²SCAN finite-difference Γ-point phonons with their ground state, 3 runs (4 atoms, 3,600 k-points, spin-polarised): 1.9 to 4.9 min each on 16 vCPUs, summing to 10 min.", "Together these used 3.1 vCPU-hours."]}}